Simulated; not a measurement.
{"material": "amorphous Al₀.₆Ti₀.₄O₁.₇ on GaN", "family": "amorphous insulators on GaN and silicon carbide", "design": {"channel": "GaN", "host": "Al", "guest": "Ti", "share": 0.4, "nitrogen": 0}, "what": "band alignment of amorphous Al₀.₆Ti₀.₄O₁.₇ on GaN(0001)", "method": "The line-up is the mean of 10 stacks in r²SCAN, and the insulator's edges are the median of 6 vibrating cells in dielectric-dependent PBE0. All were quenched with the learned potential PET-MAD. The channel's edges are HSE06's, with spin–orbit coupling. The code is our DFT code, but for the channel's lattice and spin–orbit shift and the permittivity, which are VASP's. The interfaces are abrupt, with no interlayer. A stack has a gap if r²SCAN gives it over 0.3 eV at its one k-point. The others are averaged in, and the barriers are unsound if they are the majority. The optical permittivity is from r²SCAN in VASP.", "check_against_measurements": {"summary": "Barriers for holes were compared with 18 photoemission values from three groups, mostly of simple oxides on GaN. A change of insulator within one group's values was 0.63 eV off, against 1.03 eV for predicting no change, but among the metal oxides alone it was hardly better than predicting no change. Barriers for electrons failed the same check (1.6 eV off, no better than no change), and oxynitrides, the interface's own dipole and the other properties are unchecked.", "properties": {"barrier for holes": {"bar": "missed, with an error in a change of 0.63 eV, where 0.5 was allowed and predicting no change gives 1.03", "least_change_taken_as_resolved": "0.65 eV"}}, "failed": {"barrier for electrons": "an error in a change of 1.63 eV, against a bar of 0.50 and 1.60 for predicting no change"}}, "known_limit": "Against 12 measured cases on GaN and SiC, ten of this method's conduction edges were within about 0.8 eV, as often high as low. MgO's was about 3 eV too low, and that of an oxide of Al and Ti 1.5 eV too high. So a change in the barrier for electrons between insulators was no better than predicting none.", "caveats": ["By our own rule, a cell is partly crystallised if its cations' strongest Bragg peak is over half a perfect crystal's. Glassy ones have 0.15 to 0.4 of it, and some lie between.", "The hybrid's gaps of these glasses can miss those of real films by about 2 eV either way. Silica's is 9.9 eV against a measured 8.9 (Afanas'ev and Stesmans, 2000), and MgO's barriers on GaN are 2.3 eV for holes and 0.1 for electrons, against a measured 1.2 and 2.8 (Supardan and colleagues, 2019)."], "why_null": "On GaN, this method put the conduction edge about 3 eV too low for MgO, and 1.5 eV too high for an oxide of Al and Ti, so it gives no barrier for electrons for insulators like those.", "against_photoemission": "This very pair wasn't compared. In the check's Al₀.₆₄Ti₀.₃₆O₁.₆₈ on GaN, the insulator's conduction edge over the channel's valence edge is 1.55 eV above one group's measured value, and the barrier for holes is 0.66 eV above one group's measured value. This design may miss by another amount.", "percent_of_stacks_with_a_gap": 100.0, "channel_gap_ev": 3.154, "values": {"electron_barrier_ev": null, "hole_barrier_ev": 1.17, "insulator_gap_ev": 5.853, "density_g_cm3": 3.096, "optical_permittivity": 3.406}, "standard_errors_of_sampling": {"electron_barrier_ev": null, "hole_barrier_ev": 0.064, "insulator_gap_ev": 0.078, "density_g_cm3": 0.024, "optical_permittivity": 0.023}, "partly_crystallised_but_counted_with_the_rest": {"stacks": "1 of 10", "cells_of_the_glass": "0 of 6"}, "definitions": "The barrier for holes is the channel's valence edge less the insulator's, and that for electrons is the insulator's conduction edge less the channel's. By our own rule, the glass's valence edge passes over one filled level for every 20 anions, which in oxides usually puts it 0.2 to 0.7 eV under the highest, and with nitrogen can put it further. Its conduction edge passes over up to as many empty levels that are spread over fewer than ten atoms.", "run_times": ["r²SCAN and HSE06 on the channel's crystal in our DFT code (4 atoms): 11 s on 16 vCPUs (Intel Xeon).", "melt, quench and vibrations of the glass with PET-MAD, 6 runs (116 atoms): 2,642 to 3,675 s each on 4 vCPUs (AMD EPYC).", "r²SCAN relaxation of the glass in our DFT code, 6 runs (116 atoms): 158 to 396 s each on 16 vCPUs (AMD EPYC, Intel Xeon).", "levels of the glass in our DFT code, once with HSE06 and twice with dielectric-dependent PBE0, 6 runs (116 atoms): 231 to 496 s each on 16 vCPUs (AMD EPYC, Intel Xeon).", "melt and quench of the insulator on the channel with PET-MAD, 10 runs (293 atoms): 660 to 1,867 s each on 16 vCPUs (AMD EPYC, Intel Xeon).", "r²SCAN relaxation of the stack in our DFT code, 10 runs (383 atoms): 359 to 759 s each on 16 vCPUs (AMD EPYC, Intel Xeon)."]}